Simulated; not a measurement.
{"formula": "Ta3Co20B6", "space_group": "Fm-3m", "property": "magnetocrystalline anisotropy and orbital moments", "method": {"name": "r²SCAN with spin–orbit coupling, by second variation with a local stand-in for r²SCAN's exchange–correlation kernel in the spins' response", "program": "dft", "known_error": "We haven't tested its orbital moments against measurements."}, "notes": ["Orbital moments are means over a site's atoms, within atomic spheres, in second variation, and positive where parallel to the atom's spin.", "The finest k-mesh has 125 points, with 161 empty bands and a smearing of 0.1 eV.", "An element's sites are numbered as they come in the structure.", "The remaining notes are on the crystal's structure and ground state.", "r²SCAN puts the magnetic metals Cr, Fe and Co too low in energy beside many of their compounds, so one that has been made can seem unstable, most of all where that element is among its competing phases.", "r²SCAN can give a metal moments that are too large, or that the real one lacks, and can choose the wrong order."], "structure": {"cell": {"a": 10.512}, "sites": [["Ta", "4a", 0, 0, 0], ["Ta", "8c", 0.25, 0.25, 0.25], ["Co", "32f", 0.384, 0.384, 0.384], ["Co", "48h", 0, 0.1738, 0.1738], ["B", "24e", 0.2684, 0, 0]], "relaxed_in": "r²SCAN", "starting_structure": "a calculated one from the Alexandria database"}, "values": {"anisotropy_constant_MJ_per_m3": null, "spin_magnetisation_T": 0.92, "orbital_moments_μB": {"spins along a": {"Ta1": -0.009, "Ta2": -0.012, "Co1": 0.047, "Co2": 0.06}}}, "ground_state": {"method": "r²SCAN", "program": "dft", "energy_above_hull_meV_per_atom": 33, "magnetic_order": "ferromagnetic"}, "notes_on_the_results": {"notes": ["Spin–orbit coupling is added to the collinear state by second variation. In r²SCAN the spin moments within atomic spheres are Ta1 −0.23, Ta2 −0.22, Co1 1.05, Co2 1.45, B −0.08 μB.", "The crystal and its order are cubic, so to second order in the coupling no direction is favoured. The fourth-order constant that is left isn't calculated. In a metal it is usually some hundredths of a MJ/m³, but can be much more where an atom has a large orbital moment."]}, "run_times": {"this_property": ["r²SCAN single point with force-theorem magnetic anisotropy (29 atoms, 5×5×5 k-mesh, spin-polarised): 73 s on 16 vCPUs (Intel Xeon)."]}}